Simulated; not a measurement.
{"formula": "Tm2OsB6", "space_group": "Pbam", "property": "orbital make-up of the electronic states", "method": {"name": "r²SCAN, with Löwdin's projections of the states", "program": "our DFT code", "known_error": "In our tests on 61 crystals, our DFT code and VASP agreed within 0.05 eV on a centre and 1 point on a share nine times in ten, but another choice of orbitals often changes a share by 10 to 60% of itself, and typically moves a centre by 0.1 eV, or by 0.3 for an early metal's d and 0.7 for a metal's p."}, "notes": ["Our DFT code projects the states on free atoms' orbitals, made orthogonal by Löwdin's method, and our own script averages over energy, so counts and shares are approximate.", "A shell's centre is the mean energy of the middle 80% of its filled states, over all its element's atoms, and its marks are the means around their 10% and 90% points. Its count includes its share of the bonds, so a formally empty shell has one too.", "Energies are from the Fermi level, and states are counted down to −12 eV, or −17 for Tm 5d and B 2p. A shell may have gaps between its marks, so its centre is a mean and needn't be a level. Weight in a distant band can pull a mark far out, and the centre too.", "Densities of states are of both spins, and are converged to about 5%, except beside narrow peaks and in dips. Those at the Fermi level are averaged over about 0.1 eV, so beside a steep edge they take in its tail.", "The rest of the states lies in shells that aren't named, such as most elements' outer s, or in no orbital, as between the atoms. Most metals' empty p shells aren't projected on, so their neighbours' counts and shares take in part of that weight.", "The d shell of Tm is wide enough to take in part of the neighbours' states, so its weight in the filled states and at the Fermi level can be too high.", "These states are calculated without spin–orbit coupling, which would split Os 5d.", "The remaining notes are on the crystal's structure and ground state.", "Tm is calculated as trivalent, with its 4f electrons held in the core, so their moment and levels are left out. Its PAW file is pslibrary's, regenerated with an added f projector that was set by agreement with VASP.", "The ground state's values with spin–orbit coupling are our DFT code's without it, plus the changes that VASP finds in r²SCAN, since our DFT code can't add it with our PAW files that hold 4f electrons in the core."], "structure": {"cell": {"a": 9.046, "b": 11.409, "c": 3.609}, "sites": [["Tm", "4g", 0.0561, 0.1264, 0], ["Tm", "4g", 0.1792, 0.414, 0], ["Os", "4g", 0.1372, 0.6787, 0], ["B", "4h", 0.018, 0.2868, 0.5], ["B", "4h", 0.0533, 0.5666, 0.5], ["B", "4h", 0.1085, 0.9699, 0.5], ["B", "4h", 0.1312, 0.815, 0.5], ["B", "4h", 0.2089, 0.2337, 0.5], ["B", "4h", 0.2482, 0.5796, 0.5]], "relaxed_in": "r²SCAN", "starting_structure": "a calculated one from the Materials Project"}, "values": {"filled_shells": {"Tm 5d": {"electrons_per_atom": 2.1, "centre_eV": -4.43, "lower_mark_eV": -10.0, "upper_mark_eV": -1.4}, "Os 5d": {"electrons_per_atom": 6.7, "centre_eV": -3.8, "lower_mark_eV": -7.5, "upper_mark_eV": -1.6}, "B 2p": {"electrons_per_atom": 2.5, "centre_eV": -4.8, "lower_mark_eV": -9.6, "upper_mark_eV": -1.9}}, "states_at_the_fermi_level_per_eV_per_atom": 0.067, "mean_states_per_eV_per_atom_in_ranges_from_the_fermi_level": {"−1.5 to 0 eV": 0.13, "−0.3 to 0 eV": 0.063, "0 to 0.3 eV": 0.098, "0 to 1.5 eV": 0.2}, "shares_at_the_fermi_level_percent": {"Tm 5d": 49, "B 2p": 29, "Os 5d": 17, "the rest": 5}, "states_at_the_fermi_level_per_eV_per_atom_of_its_element": {"Tm 5d": 0.15, "Os 5d": 0.1, "B 2p": 0.029}}, "ground_state": {"method": "r²SCAN", "program": "our DFT code", "energy_above_hull_meV_per_atom": 0, "magnetic_order_without_4f_moments": "none"}, "notes_on_the_results": {"notes": ["Within 1.5 eV of the Fermi level the density of states, per eV and atom and averaged over about 0.1 eV, is highest (0.31) at the lower end of that range. Within 1.5 eV of the Fermi level it is lowest (0.063) at −0.10 eV."]}, "run_times": {"this_property": ["Our DFT code, r²SCAN single point with density of states (36 atoms, 120 k-points, 864-point k-mesh for the density of states): 74 s on 16 vCPUs (AMD EPYC)."]}}